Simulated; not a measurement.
{"step": "AlCl2* + NiCl2* → AlCl3* + NiCl*", "face": "NiAl(100)", "about": "Part of a network of reactions for the thermal atomic layer deposition of NiAl on itself. The slab was cut from the crystal at rev-vdW-DF2's lattice (a = 2.881 Å), and is 8.6 Å thick, with its lowest 57% of atoms held and Al outermost. In rev-vdW-DF2 its surface energy is 26% above that of the lowest face that was tried, (110), at chemical potentials midway between those of the film's equilibria with its two neighbouring solids. In rev-vdW-DF2's tests of this slab with Cl, CO and an adatom, a finer k-mesh than the energies' moved an energy of adsorption by up to 0.02 eV (1.4%), a wider cell (where the site was the same) by 0.007 eV (0.4%), and more held layers by 0.03 eV (1.9%), where the percentages are of those energies' mean size.", "method": "Plane-wave PAW DFT in our DFT code. rev-vdW-DF2 made the structures and vibrations, from starts that learned potentials proposed, and r²SCAN+rVV10, optB88-vdW and RPBE are single points on those structures. optB88-vdW is close kin to rev-vdW-DF2, so their agreement shows little, and RPBE has no dispersion, so it binds large fragments too weakly. A star marks what is adsorbed. Each fragment is alone in its cell on a clean face, where a film that grows is crowded and rough. Energies are electronic, with no zero-point energy unless they say so. The slab is Al48Ni36, with its lowest 48 atoms held, in a cell of 1.00 nm² by 27.5 Å, with a dipole correction. Its k-mesh is 2×2 shifted for structures and 3×3 shifted for energies, which are extrapolated from a Gaussian smearing of 0.2 eV. Each energy had a search for lower electronic states. rev-vdW-DF2's also tested for a magnet, and the other methods have spin only where it found one. Wavenumbers are with the slab held still, so by the reduced mass the stretch of a bond to one of its atoms is too low, by up to about half where that atom is much the lighter. Reactants and products are each at their lowest found, and apart, from runs that aren't among those timed here. For a metal complex that any cycle doses, a whole silane, H2, O2, O3 and N2O, that is only among the forms in which it lands from the gas. Atoms count as bonded within 1.22 times the sum of their covalent radii plus 0.1 Å, and hollows of different stacking aren't told apart.", "search": "The learned potential PET-MAD began 18 scans and 40 guesses with the bonds half made, and refined the lowest, which it also tried at 24 other places. Another learned potential climbed from 32 copies of the lowest tops. DFT tried 2 of the lowest paths, and a lower one may exist. Moves between sites and conformers are taken to be faster than the step. One calculator jumped between all these structures, which is the likely cause of any warning on its trajectory's energy.", "known_errors": ["Against 15 barriers of small molecules on Ru, Rh, Ir and NiAl, derived from measurements (three are those of functionals that match molecular beams, one of them RPBE), the mean absolute error was 0.41 eV (46% of the mean size) in rev-vdW-DF2, 0.50 (55%) in r²SCAN+rVV10, 0.35 (39%) in optB88-vdW and 0.16 (18%) in RPBE. On average rev-vdW-DF2 put the 7 from the gas 0.56 eV (77%) too low, the 5 splittings on the surface 0.29 eV (31%) too low and the 3 recombinations 0.28 eV (22%) too high. In rev-vdW-DF2, 29 differences between them of over 0.2 eV (0.87 on average) were 58% off, and 86% had the right sign. So rev-vdW-DF2 missed our pass mark (0.2 eV and 25%, with differences under 50% off and 85% right in sign). RPBE met it. Trends between faces are barely tested. No measured case had a halogen, a precursor or a large ligand, or was on Mo or a silicide.", "In all 26 whole reactions that were checked against tabulated enthalpies (of metal halides, carbonyls and RuO₄), all four methods put the way from the gaseous precursor to the film too far uphill, by a mean 1.6 to 1.9 eV a molecule (47% to 57% of the mean size). Their spread doesn't show this error, and how it's shared among the steps is unknown.", "A random 162 steps were searched again on PET-MAD alone, about three times as hard and from another seed. In rev-vdW-DF2 its top was over 0.1 eV lower (about 14% of a typical barrier) in 24, and that much higher in 11. Only 10 of the lower ones were converged saddles that lead to the products, and those were at most 0.5 eV lower.", "As a test of the program alone, VASP made r²SCAN+rVV10 single points on the same structures for 1099 steps of smaller fragments without spin. Its barriers differed from our DFT code's by a mean 0.004 eV (0.6% of their mean size), and by at most 0.03."], "outcome": "The top is a saddle that was converged on DFT's forces, with a negative curvature along its mode. DFT relaxations from its two sides gave the structures before and after it. Those could stop at 0.05 eV/Å, so either may be a shelf and no true minimum. It's the highest point of a path of several stages, not all of which DFT followed.", "top_above_the_reactants_eV": {"rev-vdW-DF2": 0.28, "r²SCAN+rVV10": 0.26, "optB88-vdW": 0.29, "RPBE": 0.42, "range": "0.16 eV, 51% of their mean size (0.03 eV without RPBE)"}, "reaction_energy_eV": {"rev-vdW-DF2": -0.14, "r²SCAN+rVV10": -0.09, "optB88-vdW": -0.18, "RPBE": -0.14, "range": "0.09 eV, 65% of their mean size (0.09 eV without RPBE)", "signs": "agree"}, "rates": {"about": "By transition-state theory, at kT/h over the highest in free energy of the top and the two sides, with no tunnelling, diffusion or count of equivalent paths. Where two fragments meet, a constant is per site, and is to be multiplied by both coverages. The adsorbate's atoms vibrate harmonically on a rigid slab, with imaginary modes and those under 50 cm⁻¹ raised to that, which understates the entropy of what is loosely bound.", "°C": [200, 300, 400], "forward": {"rev-vdW-DF2_zero_point_change_to_the_top_eV": -0.01, "rev-vdW-DF2_prefactor_over_the_top_at_300_°C_per_s": "3.6e+12", "log10_rate_constant_per_s": {"rev-vdW-DF2": [9.7, 10.2, 10.6], "r²SCAN+rVV10": [9.9, 10.4, 10.7], "optB88-vdW": [9.5, 10.1, 10.5], "RPBE": [8.2, 8.9, 9.5], "range": [1.7, 1.5, 1.2], "range_without_RPBE": [0.4, 0.3, 0.2]}}, "backward": {"rev-vdW-DF2_zero_point_change_to_the_top_eV": -0.02, "rev-vdW-DF2_prefactor_over_the_top_at_300_°C_per_s": "4.1e+12", "log10_rate_constant_per_s": {"rev-vdW-DF2": [8.3, 9.1, 9.6], "r²SCAN+rVV10": [9.0, 9.7, 10.1], "optB88-vdW": [7.7, 8.6, 9.2], "RPBE": [6.8, 7.8, 8.5], "range": [2.2, 1.9, 1.6], "range_without_RPBE": [1.3, 1.1, 0.9]}}}, "in_rev-vdW-DF2": {"apart": {"AlCl2*": "Al to 2 Al; Cl to 1 Al", "NiCl2*": "Ni to 4 Al and 1 Ni; Cl to 1 Al (×2)", "AlCl3*": "Al to 1 Al; Cl to 1 Al (×2)", "NiCl*": "Ni to 4 Al and 1 Ni; Cl to 1 Al"}, "along_the_path": {"before": {"eV_against_the_top_on_the_structures_mesh": -0.02, "parting_Ni4–Cl5_Å": 2.36, "forming_Al1–Cl5_Å": 3.82, "bonded": "Al to 2 Al; Cl to 1 Al (×3); Ni to 4 Al and 1 Ni"}, "top": {"eV_against_the_top_on_the_structures_mesh": 0.0, "parting_Ni4–Cl5_Å": 2.36, "forming_Al1–Cl5_Å": 3.42, "bonded": "Al to 1 Al; Cl to 1 Al (×3); Ni to 4 Al and 1 Ni"}, "after": {"eV_against_the_top_on_the_structures_mesh": -0.12, "parting_Ni4–Cl5_Å": 2.54, "forming_Al1–Cl5_Å": 2.37, "bonded": "Al to 1 Al; Cl to 1 Al (×3); Ni to 4 Al and 1 Ni"}}, "at_the_top": {"bonds_to_the_slab_Å": {"Al1–Al(s)": [2.55], "Cl2–Al(s)": [2.33], "Ni4–Al(s)": [2.35, 2.4, 2.4, 2.52], "Ni4–Ni(s)": [2.68], "Cl5–Al(s)": [2.31], "Cl6–Al(s)": [2.29]}, "own_bonds_Å": {"Al1–Cl2": 2.41, "Al1–Cl3": 2.11, "Al1–Ni4": 2.58, "Ni4–Cl5": 2.36, "Ni4–Cl6": 2.37}, "bader_charge_e": -3.04, "bader_charges_e": {"Al1": 1.16, "Cl2": -0.88, "Cl3": -0.79, "Ni4": -1.06, "Cl5": -0.73, "Cl6": -0.73}, "work_function_eV": {"clean": 4.22, "with_it": 5.12}, "d_band_centre_of_the_bonded_atoms_when_clean_eV": -1.98, "largest_move_of_a_slab_atom_Å": 0.15, "wavenumbers_cm-1": "19 49 59 72 81 89 107 112 128 143 166 176 188 197 252 261 272 537", "structure_Å": "Al1 0.00 0.00 2.36; Cl2 1.74 -1.67 2.36; Cl3 0.17 0.81 4.30; Ni4 -2.25 -0.61 1.27; Cl5 -2.11 -2.69 2.37; Cl6 -3.01 1.37 2.34; Al(s) -0.43 -0.21 -0.14; Al(s) 1.96 -1.85 0.05; Ni(s) -2.45 -0.65 -1.40; Al(s) -2.82 1.38 0.05; Al(s) -4.40 -1.04 0.03; Al(s) -1.96 -2.66 0.07"}}, "doubts": ["Some of these results are doubtful; see the notes after them."], "notes_on_the_results": {"doubts": ["On a rigid slab the saddle has no imaginary mode, so its lowest one is left out of the rates."]}, "run_times": ["a search for a fragment's poses with the learned potential PET-MAD (87 atoms): 271 s on 16 vCPUs (AMD EPYC).", "a search for a step's saddles with the learned potential PET-MAD (90 atoms): 915 s on 16 vCPUs (AMD EPYC).", "rev-vdW-DF2 search for a saddle and its ends in our DFT code, with the learned potential PET-MAD choosing the steps (90 atoms): 1,121 s on 16 vCPUs (Intel Xeon).", "rev-vdW-DF2 relaxation of a slab in our DFT code (84 atoms): 53 s on 16 vCPUs (Intel Xeon).", "rev-vdW-DF2 single point on a slab in our DFT code, with a search for lower electronic states, 3 runs (84 to 90 atoms): 37 to 320 s each on 16 vCPUs (AMD EPYC, Intel Xeon).", "r²SCAN+rVV10 single point on a slab in our DFT code, with a search for lower electronic states, 2 runs (84 to 90 atoms): 130 to 167 s each on 16 vCPUs (AMD EPYC).", "optB88-vdW single point on a slab in our DFT code, with a search for lower electronic states, 2 runs (84 to 90 atoms): 45 to 73 s each on 16 vCPUs (AMD EPYC, Intel Xeon).", "RPBE single point on a slab in our DFT code, with a search for lower electronic states, 2 runs (84 to 90 atoms): 39 to 44 s each on 16 vCPUs (AMD EPYC, Intel Xeon).", "searches for saddles and their ends with a learned potential, and not DFT (90 atoms): 26 s on one shared H100.", "rev-vdW-DF2 force constants of an adsorbate by finite differences in our DFT code (90 atoms): 422 s on 16 vCPUs (AMD EPYC)."]}